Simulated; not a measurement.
{"formula": "YAg", "space_group": "Pm-3m", "property": "relaxed structure and ground state", "method": {"name": "r²SCAN+D4", "program": "dft", "in_general": "The crystal is relaxed with density functional theory in a plane-wave PAW code, using r²SCAN+D4, with spin. That is r²SCAN, a meta-GGA functional, with the D4 correction for dispersion forces. DFT starts from a learned potential's guess (PET-MAD or PET-OMat) where that lies near the starting structure, and from the starting structure too where the guess goes far. A few collinear magnetic orders are tried wherever a moment survives, and the relaxation keeps the starting symmetry unless such an order lowers it. All this is at 0 K, for perfectly ordered crystals, without zero-point energy, spin–orbit coupling or a Hubbard U. D4 adds an attraction between pairs of atoms, whose strength goes by their elements, their numbers of neighbours and their estimated charges, and a term for triples. For many elements the pairs' strength can change abruptly with the number of neighbours, which put steps of up to 40 meV per atom in the energies of their measured crystals as we scaled the cells. Such steps turned up with Be, Na, Mg, K, Ca, Cr, Mn, Fe, Co, Ni, Rb, Sr, Tc, Ru, Pd, In, Sn, Cs, Ba, Eu, Re, Os, Tl and Pb, though seldom with some of them. Smaller ones, of up to about 7 meV per atom, also turned up with some of the other elements, most often Mo and W."}, "structure": {"cell": {"a": 3.612}, "sites": [["Y", "1a", 0, 0, 0], ["Ag", "1b", 0.5, 0.5, 0.5]], "relaxed_in": "r²SCAN+D4", "starting_structure": "a measured one from the Crystallography Open Database", "before_relaxation": {"space_group": "Pm-3m", "cell": {"a": 3.61}, "sites": [["Y", "1a", 0, 0, 0], ["Ag", "1b", 0.5, 0.5, 0.5]]}}, "values": {"volume_Å3_per_atom": 23.57, "density_g_per_cm3": 6.93, "formation_energy_eV_per_atom": -0.313, "band_gap_eV": 0.0, "magnetic_order": "none"}, "measured": ["Measured at an unlisted temperature: a = 3.610 Å (IMD special report series 10, 303, 1964; COD 1509564). The relaxed volume is 0.2% larger."], "notes_on_the_results": {"notes": ["Relaxed YAg: space group Pm-3m, 2 atoms in the primitive cell, 23.57 Å³ per atom, 6.93 g/cm³", "Neighbours: Y has 8 Ag at 3.13 Å and 6 Y at 3.61 Å. Ag has 8 Y at 3.13 Å and 6 Ag at 3.61 Å.", "Formation energy: −0.313 eV per atom, from hcp Y (space group P6_3/mmc, ferromagnetic in r²SCAN+D4, unlike the real metal; the moments lower it by about 40 meV per atom) and fcc Ag (space group Fm-3m).", "Magnetism: no moments. No lower state came from starting with parallel or opposed spins.", "Band gap (r²SCAN+D4): none, so it is a metal. The density of states at the Fermi level, averaged over about 0.1 eV, is 0.56 per eV per atom."]}, "run_times": {"this_calculation": ["r²SCAN+D4 single point, 8 runs: from 1 s (2 atoms, 1,024 k-points, light settings) to 14 s (4 atoms, 512 k-points, spin-polarised, light settings) on 4 vCPUs, summing to 50 s.", "r²SCAN+D4 relaxation, 2 runs (2 atoms, 4 steps): 8 s (2,048 k-points) and 8 s (4,394 k-points) on 4 vCPUs.", "r²SCAN+D4 single point with band energies (2 atoms, 11×11×11 k-mesh, bands at 176 k-points): 2 s on 4 vCPUs (AMD EPYC).", "Together these used 4.5 vCPU-minutes."]}}